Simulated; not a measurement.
{"material": "amorphous SiO₂/largely crystalline HfO₂ with an oxide layer of 75% Al and 25% Ba", "family": "dipole layers between amorphous silica and largely crystalline hafnia", "design": {"dopant": "Ba", "codopant": "Al", "share": 75}, "added_cations_1e14_per_cm2": {"Al": 5.44, "Ba": 1.81}, "method": "Learned potentials made this structure. NEP89 quenched the two films, and PET-MAD relaxed them, and then, with every mass set to 25 u, melted the middle of the stack at 5000 K, held it at 3200 K for 4.5 ps, cooled it to 1400 K in 9 ps and then to 100 K, and relaxed it. r²SCAN at 500 eV (PAW, Γ point, dipole correction) then relaxed it for up to 12 steps, towards 0.12 eV/Å. Atoms tagged 0 stayed where the potentials put them, and those tagged 2 moved as one body. The undoped stacks' and crystalline oxides' values were calculated beforehand in the DFT code, with the same PAW files. A threshold shift is the vacuum step of a blank, which is the same stack with a layer of HfO₂, less this stack's.", "check_against_measurements": "This method missed its check: for six elements, differences between mean shifts were 0.32 V off, where 0.25 was allowed and predicting no change gives 0.44. That supports a large change's direction, and not its size. The other quantities are unchecked. Measured with Al alone, in other stacks: +40 mV for each 10¹⁴/cm² (Suarez-Segovia et al., IEEE Electron Device Letters), and +0.12 V for 0.56 nm of its oxide (Zheng et al., IEEE Transactions on Electron Devices, 2022). No measured shift was compared for Ba.", "limits": "There is no silicon channel, gate metal or fixed charge, and the layer was put at the interface by hand. The potentials have no explicit long-range electrostatics. PET-MAD's energies favour large dipoles more than r²SCAN's do, so it probably exaggerates differences between layers. The slab's free faces can set its gap. The melt's height is fixed by an assumed volume for each oxide, which the added thickness mostly repeats.", "note": "This is one small glass. Its step scatters from glass to glass by 0.6 to 1.2 V, depending on the layer, so only the mean of many is a prediction. A state's shares are as the DFT code divides it among the atoms, and another division would give other shares.", "zero_of_the_shifts": "The blank only adds HfO₂ to HfO₂, which should shift nothing, yet its vacuum step lies 0.26 ± 0.05 V from that of the stack with no layer, for an unknown cause. So the zero of these shifts is unsure by about that much, and those from the blank were mostly more negative than the measured ones.", "threshold_shift_of_all_cells_V": {"mean": -0.43, "standard_error": 0.08, "cells": 127, "mean_from_the_stack_with_no_layer": -0.165}, "r2SCAN": {"vacuum_step_hafnia_less_silica_eV": -1.531, "slab_gap_eV": 4.51, "highest_filled_state_shares": {"O": 0.95, "Si": 0.0, "Hf": 0.03, "Al": 0.01, "Ba": 0.01}, "lowest_empty_state_shares": {"O": 0.4, "Si": 0.0, "Hf": 0.6, "Al": 0.0, "Ba": 0.0}, "threshold_shift_V": -0.028, "largest_force_left_eV_per_angstrom": 0.074, "dopants": {"Al": {"effective_coordination_number": 3.99, "oxygen_bond_angstrom": 1.776, "share_of_its_oxygens_on_Si": 0.28, "share_of_its_oxygens_on_Hf": 0.61}, "Ba": {"effective_coordination_number": 7.43, "oxygen_bond_angstrom": 2.829, "share_of_its_oxygens_on_Si": 0.53, "share_of_its_oxygens_on_Hf": 0.4}}, "Si_O_Si_bridges": 44, "oxygens_on_one_Si": 8, "O_O_bonds": 0}, "structure_from_the_learned_potentials": {"cell_angstrom": [10.5, 10.5, 29.0], "elements": "O O Si O O O O Si Si O O Si O O O Si O O Si Si Si O O Si O O O Si O O Si Si O O O O O Si Si O O O Si Si O O Si O O Si O O O O O O O O O Si O Si Si O O O O Si Si O O Si O Hf O Hf O Hf Hf O O Hf Hf O O O O Hf O O O O O O O Hf O Hf O Hf O Hf O O Hf O O Hf O O O Hf O Hf O O O O O Hf O O O Hf O O O O Hf Hf O Hf Hf Hf O O O Hf O O O O O Hf O O Al Al O O Ba O O O O Al O O Ba O Al Al Al", "tags": "0111010001010011100100100000110011000100101011101110101000011010111101111122111211212222112221121111121221112222222211111211121212211212222112221111111111111111111", "positions_angstrom": [[2.293, 9.936, 7.286], [8.036, 0.582, 9.82], [5.578, 9.117, 11.306], [3.867, 2.84, 10.517], [10.026, 10.475, 7.492], [9.582, 5.949, 12.301], [7.614, 9.796, 6.183], [3.198, 8.731, 6.692], [0.568, 2.601, 8.759], [3.164, 9.243, 14.033], [9.346, 1.275, 5.395], [3.026, 9.733, 12.505], [1.461, 1.271, 8.767], [9.196, 4.045, 5.526], [5.414, 2.362, 12.69], [6.637, 6.556, 9.815], [6.542, 9.194, 12.626], [6.15, 9.936, 8.338], [1.002, 10.329, 8.186], [5.907, 5.441, 12.553], [3.392, 6.002, 7.568], [3.493, 7.612, 7.845], [7.187, 4.62, 13.243], [0.441, 7.893, 5.892], [5.853, 1.203, 6.377], [0.282, 7.858, 7.533], [1.754, 5.787, 7.635], [6.083, 5.442, 6.834], [8.232, 6.603, 10.06], [5.612, 0.12, 10.711], [0.398, 6.431, 8.344], [9.341, 2.633, 6.315], [6.046, 5.509, 10.945], [2.851, 5.176, 11.074], [2.081, 8.043, 5.62], [0.166, 2.857, 7.217], [4.703, 9.292, 6.21], [3.063, 4.098, 9.852], [6.062, 10.117, 6.722], [10.09, 9.16, 5.31], [4.528, 4.854, 13.075], [6.029, 2.026, 8.837], [2.916, 4.804, 12.673], [9.2, 10.286, 6.086], [0.861, 9.445, 9.554], [1.572, 3.718, 9.347], [0.286, 9.585, 11.049], [9.614, 5.577, 7.748], [10.102, 0.502, 11.371], [3.922, 2.27, 12.076], [9.785, 2.544, 9.734], [6.267, 6.156, 8.277], [2.179, 5.767, 13.693], [4.55, 5.86, 6.367], [1.48, 9.34, 12.141], [10.116, 6.56, 5.38], [7.469, 5.895, 6.06], [5.995, 3.833, 6.838], [8.076, 2.392, 7.295], [6.474, 0.583, 9.443], [4.035, 8.799, 11.646], [9.087, 5.544, 6.171], [9.001, 1.532, 10.732], [3.85, 4.76, 8.538], [5.839, 6.859, 13.342], [2.759, 3.18, 12.828], [6.056, 8.0, 10.244], [9.568, 6.812, 10.95], [6.465, 2.39, 7.32], [8.176, 2.33, 11.817], [0.315, 6.492, 9.936], [6.727, 8.141, 13.849], [9.859, 5.123, 20.001], [8.082, 0.916, 19.557], [4.631, 0.553, 21.68], [8.123, 1.815, 23.259], [0.683, 7.628, 18.491], [1.141, 5.813, 19.401], [4.729, 6.038, 19.526], [6.369, 2.966, 23.688], [2.669, 4.558, 20.007], [6.472, 8.526, 18.496], [9.869, 4.401, 22.157], [7.886, 10.019, 18.045], [4.63, 5.803, 21.674], [9.876, 0.525, 23.633], [1.119, 0.558, 21.676], [4.625, 7.063, 23.256], [1.155, 10.208, 18.166], [7.805, 2.004, 17.626], [9.878, 8.216, 23.686], [8.126, 8.531, 21.873], [4.628, 8.53, 21.868], [6.296, 9.876, 20.042], [5.656, 3.475, 16.197], [4.624, 1.815, 23.259], [9.742, 9.872, 19.951], [2.535, 8.687, 18.389], [4.447, 4.453, 18.331], [6.338, 3.372, 18.092], [2.836, 8.278, 16.461], [1.12, 1.816, 23.258], [9.748, 10.088, 16.237], [1.12, 3.282, 21.866], [1.122, 7.066, 23.253], [1.652, 2.615, 18.298], [9.79, 1.935, 19.616], [8.839, 1.376, 16.076], [6.379, 0.525, 23.631], [4.623, 3.277, 21.864], [2.872, 5.773, 23.618], [9.876, 9.653, 22.16], [8.118, 5.809, 21.676], [2.871, 4.396, 22.154], [8.12, 3.282, 21.868], [1.114, 5.806, 21.673], [6.308, 1.944, 19.672], [0.626, 5.001, 17.488], [3.036, 1.862, 20.129], [9.776, 9.122, 18.063], [2.999, 9.819, 20.03], [2.873, 8.213, 23.684], [4.2, 0.922, 15.454], [4.621, 0.643, 19.554], [8.379, 7.528, 18.31], [6.374, 5.773, 23.632], [6.43, 7.199, 20.014], [6.373, 8.215, 23.69], [4.255, 9.547, 15.71], [6.378, 9.648, 22.162], [8.131, 0.558, 21.677], [1.088, 1.112, 19.628], [8.042, 5.906, 19.529], [6.372, 4.4, 22.158], [2.796, 3.476, 16.039], [9.87, 2.967, 23.686], [2.873, 0.524, 23.626], [8.124, 7.063, 23.26], [2.872, 2.965, 23.684], [5.257, 7.036, 17.816], [2.937, 7.015, 19.451], [1.125, 8.533, 21.862], [9.869, 5.774, 23.628], [2.876, 9.649, 22.159], [6.01, 8.699, 15.202], [9.747, 8.378, 11.379], [8.579, 5.78, 13.732], [9.471, 4.65, 16.712], [6.45, 4.641, 19.901], [7.814, 1.863, 14.536], [4.197, 5.734, 15.715], [3.314, 0.77, 12.192], [4.64, 9.689, 17.92], [8.051, 4.713, 17.803], [8.184, 7.509, 14.054], [1.266, 3.42, 16.827], [4.393, 2.03, 17.987], [10.13, 2.952, 16.273], [0.748, 7.707, 14.337], [9.395, 5.425, 15.191], [7.088, 2.621, 13.125], [4.222, 2.448, 16.219], [3.24, 3.182, 18.948]]}, "structure_after_r2SCAN": {"cell_angstrom": [10.5, 10.5, 29.0], "elements": "O O Si O O O O Si Si O O Si O O O Si O O Si Si Si O O Si O O O Si O O Si Si O O O O O Si Si O O O Si Si O O Si O O Si O O O O O O O O O Si O Si Si O O O O Si Si O O Si O Hf O Hf O Hf Hf O O Hf Hf O O O O Hf O O O O O O O Hf O Hf O Hf O Hf O O Hf O O Hf O O O Hf O Hf O O O O O Hf O O O Hf O O O O Hf Hf O Hf Hf Hf O O O Hf O O O O O Hf O O Al Al O O Ba O O O O Al O O Ba O Al Al Al", "tags": "0111010001010011100100100000110011000100101011101110101000011010111101111122111211212222112221121111121221112222222211111211121212211212222112221111111111111111111", "positions_angstrom": [[2.293, 9.936, 7.286], [8.042, 0.567, 9.78], [5.525, 9.11, 11.251], [3.803, 2.81, 10.438], [10.026, 10.475, 7.492], [9.564, 5.95, 12.269], [7.614, 9.796, 6.183], [3.198, 8.731, 6.692], [0.568, 2.601, 8.759], [3.176, 9.14, 13.853], [9.346, 1.275, 5.395], [2.957, 9.671, 12.357], [1.461, 1.271, 8.767], [9.196, 4.045, 5.526], [5.292, 2.316, 12.613], [6.612, 6.546, 9.812], [6.375, 9.164, 12.644], [6.15, 9.936, 8.338], [1.002, 10.329, 8.186], [5.782, 5.424, 12.523], [3.392, 6.002, 7.568], [3.493, 7.612, 7.845], [7.078, 4.593, 13.158], [0.441, 7.893, 5.892], [5.853, 1.203, 6.377], [0.282, 7.858, 7.533], [1.754, 5.787, 7.635], [6.083, 5.442, 6.834], [8.203, 6.522, 10.046], [5.627, 0.129, 10.711], [0.398, 6.431, 8.344], [9.341, 2.633, 6.315], [5.939, 5.539, 10.922], [2.807, 5.182, 11.02], [2.081, 8.043, 5.62], [0.166, 2.857, 7.217], [4.703, 9.292, 6.21], [3.031, 4.099, 9.814], [6.062, 10.117, 6.722], [10.09, 9.16, 5.31], [4.418, 4.788, 13.02], [6.029, 2.026, 8.837], [2.809, 4.767, 12.603], [9.2, 10.286, 6.086], [0.827, 9.446, 9.542], [1.539, 3.747, 9.314], [0.201, 9.575, 11.014], [9.614, 5.577, 7.748], [10.053, 0.502, 11.375], [3.811, 2.224, 11.984], [9.785, 2.538, 9.732], [6.267, 6.156, 8.277], [2.066, 5.731, 13.613], [4.55, 5.86, 6.367], [1.393, 9.283, 12.09], [10.116, 6.56, 5.38], [7.469, 5.895, 6.06], [5.995, 3.833, 6.838], [8.076, 2.392, 7.295], [6.474, 0.583, 9.434], [3.951, 8.788, 11.431], [9.087, 5.544, 6.171], [8.97, 1.535, 10.706], [3.85, 4.76, 8.538], [5.668, 6.82, 13.353], [2.634, 3.14, 12.708], [6.104, 8.018, 10.223], [9.53, 6.8, 10.915], [6.465, 2.39, 7.32], [8.095, 2.336, 11.754], [0.304, 6.502, 9.932], [6.588, 8.09, 13.84], [9.616, 5.16, 19.766], [7.879, 0.942, 19.313], [4.388, 0.593, 21.433], [7.88, 1.855, 23.012], [0.464, 7.611, 18.216], [0.907, 5.819, 19.165], [4.493, 6.086, 19.292], [6.126, 3.006, 23.441], [2.421, 4.57, 19.755], [6.266, 8.566, 18.228], [9.626, 4.44, 21.91], [7.694, 10.101, 17.709], [4.387, 5.843, 21.428], [9.633, 0.564, 23.386], [0.876, 0.598, 21.428], [4.382, 7.102, 23.009], [0.914, 10.198, 17.947], [7.609, 2.065, 17.446], [9.636, 8.256, 23.439], [7.883, 8.571, 21.626], [4.385, 8.57, 21.62], [6.109, 9.914, 19.778], [5.47, 3.486, 15.968], [4.381, 1.855, 23.012], [9.455, 9.852, 19.714], [2.307, 8.705, 18.175], [4.213, 4.505, 18.091], [6.125, 3.391, 17.87], [2.614, 8.325, 16.253], [0.878, 1.855, 23.011], [9.605, 9.98, 15.977], [0.877, 3.322, 21.619], [0.879, 7.106, 23.006], [1.485, 2.562, 18.025], [9.611, 1.919, 19.372], [8.615, 1.246, 15.945], [6.136, 0.564, 23.384], [4.38, 3.317, 21.617], [2.629, 5.813, 23.371], [9.633, 9.692, 21.912], [7.876, 5.848, 21.429], [2.628, 4.436, 21.907], [7.877, 3.321, 21.621], [0.871, 5.846, 21.426], [6.092, 1.982, 19.465], [0.43, 4.915, 17.304], [2.849, 1.927, 19.906], [9.565, 9.101, 17.827], [2.733, 9.898, 19.787], [2.63, 8.253, 23.437], [4.038, 0.901, 15.252], [4.418, 0.698, 19.32], [8.141, 7.56, 18.079], [6.131, 5.813, 23.385], [6.194, 7.246, 19.759], [6.13, 8.254, 23.442], [4.122, 9.539, 15.567], [6.136, 9.688, 21.915], [7.888, 0.597, 21.43], [0.927, 1.119, 19.383], [7.802, 5.941, 19.294], [6.129, 4.44, 21.912], [2.603, 3.448, 15.79], [9.628, 3.007, 23.439], [2.63, 0.564, 23.379], [7.882, 7.103, 23.013], [2.629, 3.004, 23.437], [4.981, 7.115, 17.6], [2.691, 7.046, 19.251], [0.882, 8.572, 21.615], [9.626, 5.814, 23.381], [2.633, 9.688, 21.912], [5.934, 8.669, 15.221], [9.634, 8.385, 11.305], [8.484, 5.731, 13.626], [9.271, 4.541, 16.563], [6.206, 4.688, 19.663], [7.615, 1.769, 14.42], [3.994, 5.752, 15.558], [3.197, 0.725, 12.077], [4.414, 9.737, 17.723], [7.826, 4.736, 17.593], [8.047, 7.446, 13.95], [1.068, 3.363, 16.561], [4.204, 2.068, 17.751], [9.912, 2.848, 16.103], [0.604, 7.72, 14.272], [9.281, 5.359, 15.075], [6.957, 2.601, 13.025], [4.042, 2.45, 15.966], [3.029, 3.218, 18.692]]}, "run_times": ["melt and quench of 2 cells with the learned potential PET-MAD, 64 runs (163 atoms): 2,420 to 5,878 s each on 4 vCPUs (AMD EPYC, Intel Xeon).", "r²SCAN relaxation, 127 runs (163 atoms): 106 to 1,000 s each on 16 vCPUs (AMD EPYC, Intel Xeon).", "HSE06 single point, 4 runs (163 atoms): 404 to 1,352 s each on 16 vCPUs (AMD EPYC, Intel Xeon)."]}